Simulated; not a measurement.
{"formula": "Co2(PO4)(OH)", "space_group": "Pnnm", "property": "altermagnetism and spin splitting", "method": {"name": "r²SCAN+U (U = 2.3 eV on Co)", "program": "dft", "known_error": "Its classing of a given order agreed with a second analysis for all 137 antiferromagnets in our tests, and r²SCAN overstated the largest splitting by 40% in the one metal that we set against photoemission (Yang et al., arXiv:2405.12575)."}, "notes": ["The remaining notes are on the crystal's structure and ground state.", "In our tests on oxides, the gap in r²SCAN with a U missed measured ones by 0.5 eV on average, and was about as often too wide as too narrow.", "r²SCAN+U can choose the wrong magnetic order, or give one to a crystal that really has none."], "structure": {"cell": {"a": 8.111, "b": 8.336, "c": 5.983}, "sites": [["Co", "4e", 0, 0, 0.2458], ["Co", "4g", 0.1398, 0.3712, 0], ["H", "4g", 0.2263, 0.0833, 0], ["P", "4g", 0.2472, 0.7418, 0], ["O", "4g", 0.1088, 0.6139, 0], ["O", "4g", 0.1154, 0.1251, 0], ["O", "4g", 0.4119, 0.6479, 0], ["O", "8h", 0.2312, 0.849, 0.2091]], "relaxed_in": "r²SCAN+U (U = 2.3 eV on Co)", "starting_structure": "a calculated one from the Materials Project"}, "values": {"is_altermagnet": true, "largest_spin_moment_within_a_sphere_μB": 2.6, "wave_type": "d", "mean_splitting_in_the_top_1_eV_of_filled_states_eV": 0.01, "mean_splitting_in_the_bottom_1_eV_of_empty_states_eV": 0.0, "largest_splitting_in_those_filled_states_eV": 0.151, "is_clearly_below_other_sorts_of_order": true, "best_other_order_less_best_altermagnet_meV_per_magnetic_atom": 3.7}, "ground_state": {"method": "r²SCAN+U", "program": "dft", "energy_above_hull_meV_per_atom": 0, "magnetic_order": "antiferromagnetic"}, "notes_on_the_results": {"notes": ["In the calculated order, spins are parallel out to 3.46 Å, and opposed in all of the Co1–Co2 pairs at 3.61 Å. An element's sites are numbered as they come in the structure. The real crystal's pattern can be another.", "It is an altermagnet, of d-wave type. No translation or inversion takes one spin's atoms to the other's, but a twofold screw rotation does. So the two spins' bands are split, with a sign that changes across two surfaces through Γ. Of the orders that were searched, the best that isn't an altermagnet lies 3.7 meV per Co higher. That compares the best order of each sort on the structure and k-points of the search's rougher runs, and so leaves out what each gains by relaxing. An order that alternates from cell to cell is no altermagnet. For each of the 7 distinct ways to double the cell, the one that is most like this order was also run, with no atom moved from this order's own relaxed structure. The lowest of those, which alternates across the (100) planes, lies 4.5 meV per Co higher. The energy that is given for the best other order counts the lowest of the doubled cells too.", "The splittings leave out spin–orbit coupling, and are between each band and the same band of the other spin at its k-point. A mean splitting is over a mesh of 251 k-points that is skewed to keep off the planes where symmetry allows no splitting. The largest splitting found in the top 1 eV of the filled states is 0.15 eV, between −1.13 and −0.98 eV from the valence top, at a point near k = (0.25, 0.25, 0). Bands are paired in order of energy, which understates a splitting where they cross. Here k is in the reciprocal axes of the conventional cell."]}, "run_times": {"this_property": ["r²SCAN+U single point with band energies (36 atoms, 120 k-points, bands at 125 k-points, spin-polarised): 75 s on 16 vCPUs (AMD EPYC).", "r²SCAN+U single point, 8 runs (spin-polarised): from 26 s (36 atoms, 64 k-points) to 2.9 min (72 atoms, 32 k-points) on 16 vCPUs (AMD EPYC), summing to 13 min.", "Together these used 3.7 vCPU-hours."]}}